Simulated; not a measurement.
{"formula": "BiSe2", "space_group": "C2/m", "property": "phonon spectrum", "method": {"name": "harmonic phonons by finite displacements in r²SCAN+rVV10", "program": "The DFT code for the forces and phonopy 4.13 for the interpolation, with our own scripts for the force constants and sums", "known_error": "In our tests of r²SCAN on insulators without moments, the highest optical frequency at Γ, without any longitudinal shift, was typically 1.3% from the measured one (91 crystals) and the entropy at 298 K 1.2% (62), with nine in ten within about 6 and 4%, but one soft polar mode was 30% too low."}, "notes": ["The force constants are from frozen waves at 6 distinct wavevectors, on a superlattice that is at least 8 Å across.", "The LO–TO splitting is from Born charges and ε∞ found by perturbation theory with r²SCAN.", "The sums over the modes are given whether or not the crystal survives to each temperature, and leave out anharmonicity and thermal expansion.", "An instability between the calculated wavevectors could be missed, as could a weak one to a uniform strain.", "The Debye temperature is that of a Debye spectrum with the same mean frequency, and can lie far from the usual one, which rests on the sound waves.", "The dispersion's lines are in the reciprocal axes of the conventional cell, and run from Γ up to the wave that doubles the primitive cell. A point with * is interpolated, which is least sure for the lowest branches, and can make a real mode imaginary. At ζ = 0 the longitudinal modes have their shift for that direction. On a superlattice under 10 Å across, a low mode with * can be off by half or more, as one was in our test of HfVGe.", "Wavevectors q are in the reciprocal axes of the conventional cell.", "The vibrations are calculated without spin–orbit coupling, which can shift them with such heavy atoms.", "The remaining notes are on the crystal's structure and ground state.", "The ground state's two gaps alone don't show whether spin–orbit coupling has inverted the bands.", "Without spin–orbit coupling, the gap in r²SCAN+rVV10 of a compound of Pb, Bi or Po can be far wider than the real one, as it is in PbTe and Bi₂Te₃.", "With spin–orbit coupling a gap in r²SCAN+rVV10 is usually too narrow, unless the bands are inverted, so it needn't be nearer the real one than the gap without."], "caution": "Some of these results are doubtful; see the notes after them.", "structure": {"cell": {"a": 11.213, "b": 4.103, "c": 8.035, "beta": 107.4}, "sites": [["Bi", "4i", 0.1013, 0, 0.3275], ["Se", "4i", 0.351, 0, 0.3911], ["Se", "4i", 0.3903, 0, 0.9299]], "relaxed_in": "r²SCAN+rVV10", "starting_structure": "a calculated one from the Alexandria database"}, "values": {"has_imaginary_modes": false, "highest_frequency_cm-1": 264, "optical_frequencies_at_gamma_cm-1": [42, 49, 60, 66, 75, 79, 112, 126, 134, 134, 137, 162, 176, 192, 264], "frequencies_at_zone_boundary_cm-1": {"q = (0, 0, 1/2)": [16, 24, 36, 37, 48, 69, 76, 77, 78, 120, 123, 133, 137, 149, 172, 179, 192, 263], "q = (1, 0, 0)": [17, 24, 30, 38, 60, 66, 78, 85, 87, 120, 123, 127, 138, 142, 173, 194, 207, 262], "q = (1, 0, 1/2)": [18, 33, 33, 44, 45, 62, 67, 74, 91, 114, 129, 136, 138, 142, 161, 194, 204, 264], "q = (1/2, 1/2, 1/2)": [38, 43, 53, 56, 58, 71, 71, 97, 100, 119, 122, 125, 134, 141, 152, 185, 196, 262], "q = (1/2, 1/2, 0)": [40, 44, 51, 58, 58, 66, 80, 95, 95, 118, 122, 124, 133, 146, 156, 184, 196, 262]}, "dispersion_cm-1": {"(ζ, 0, 0)": {"ζ = 0": [0, 0, 0, 42, 49, 60, 67, 75, 79, 112, 128, 134, 137, 138, 162, 191, 198, 264], "ζ = 1/4*": [9, 10, 23, 41, 45, 62, 69, 77, 80, 112, 125, 133, 138, 140, 163, 191, 201, 264], "ζ = 1/2*": [15, 17, 38, 39, 42, 67, 70, 82, 82, 113, 124, 131, 139, 142, 168, 191, 204, 263], "ζ = 3/4*": [19, 21, 34, 37, 55, 68, 74, 85, 86, 116, 126, 127, 139, 142, 172, 193, 207, 263], "ζ = 1": [17, 24, 30, 38, 60, 66, 78, 85, 87, 120, 123, 127, 138, 142, 173, 194, 207, 262]}, "(0, ζ, 0)": {"ζ = 0": [0, 0, 0, 42, 49, 66, 75, 79, 112, 126, 134, 134, 137, 152, 162, 176, 191, 264], "ζ = 1/4*": [22, 37, 49, 58, 63, 64, 77, 98, 105, 120, 124, 130, 131, 138, 162, 176, 193, 263], "ζ = 1/2*": [37, 44, 47, 58, 64, 66, 78, 92, 100, 115, 123, 126, 135, 143, 156, 185, 195, 262], "ζ = 3/4*": [27, 47, 53, 55, 62, 73, 81, 105, 107, 114, 121, 122, 130, 136, 162, 191, 200, 262], "ζ = 1": [17, 24, 30, 38, 60, 66, 78, 85, 87, 120, 123, 127, 138, 142, 173, 194, 207, 262]}, "(0, 0, ζ)": {"ζ = 0": [0, 0, 0, 42, 49, 60, 67, 75, 79, 112, 134, 134, 137, 159, 162, 178, 191, 264], "ζ = 1/8*": [6, 8, 16, 41, 48, 62, 68, 76, 79, 112, 131, 133, 139, 155, 165, 178, 192, 264], "ζ = 1/4*": [11, 15, 31, 40, 44, 66, 69, 78, 78, 113, 130, 130, 142, 150, 169, 179, 192, 263], "ζ = 3/8*": [15, 21, 37, 38, 45, 69, 72, 77, 80, 116, 126, 131, 140, 149, 171, 179, 192, 263], "ζ = 1/2": [16, 24, 36, 37, 48, 69, 76, 77, 78, 120, 123, 133, 137, 149, 172, 179, 192, 263]}}, "density_of_states": {"bin_width_cm-1": 20, "percent_of_modes": [1, 8, 15, 14, 7, 11, 19, 6, 3, 9, 1, 0, 0, 6]}, "mean_frequency_cm-1": 111, "mean_frequency_by_element_cm-1": {"Bi": 75, "Se": 130}, "debye_temperature_of_the_mean_frequency_K": 214, "widest_gap_cm-1": 55, "branch_groups": [{"branches": 17, "range_cm-1": [0, 207], "kinetic_energy_percent": {"Se": 65, "Bi": 35}}, {"branches": 1, "range_cm-1": [262, 264], "kinetic_energy_percent": {"Se": 100}}], "zero_point_energy_meV_per_atom": 20.7, "vibrational_free_energy_meV_per_atom": {"50 K": 19, "100 K": 11, "200 K": -18, "298 K": -59, "600 K": -230, "1000 K": -516}, "vibrational_entropy_J_per_K_mol_atoms": {"50 K": 8.9, "100 K": 20.3, "200 K": 35.4, "298 K": 45.0, "600 K": 62.1, "1000 K": 74.8}, "isochoric_heat_capacity_J_per_K_mol_atoms": {"50 K": 12.7, "100 K": 19.7, "200 K": 23.3, "298 K": 24.2, "600 K": 24.8, "1000 K": 24.9}, "isochoric_specific_heat_at_298_K_J_per_g_K": 0.198, "mean_on_site_force_constant_N_per_m": {"Bi": 95, "Se": 95}, "rms_displacement_along_one_axis_at_298_K_Å": {"Bi": 0.131, "Se": 0.127}, "rms_displacement_along_one_axis_at_0_K_Å": {"Bi": 0.039, "Se": 0.047}, "rms_displacement_by_axis_at_298_K_Å": {"Bi": {"a": 0.134, "b": 0.127, "c": 0.135}, "Se": {"a": 0.137, "b": 0.125, "c": 0.116}}}, "ground_state": {"method": "r²SCAN+rVV10", "program": "dft", "energy_above_hull_meV_per_atom": 37, "magnetic_order": "none"}, "notes_on_the_results": {"notes": ["The optical frequencies at Γ are without the shift of the longitudinal modes, which takes none above the highest.", "The zone's boundary is listed only where a wave doubles the cell. The softest mode there has 66% of its kinetic energy on Bi and 34% on Se, and moves the atoms mostly along b. Bi moves furthest.", "The displacements are rough, since they rest on long waves that slide layers, chains or molecules past one another.", "The remaining notes are on the crystal's structure and ground state.", "The crystal's relaxation moved far from the starting structure.", "The crystal's relaxation began in space group P-1 with 6 atoms in the primitive cell, and ended within 0.03 Å of the higher symmetry of space group C2/m.", "Another structure of this formula, one from the Materials Project in space group C2/m too but with its atoms arranged differently, lies 22 meV per atom below the crystal."]}, "run_times": {"this_property": ["r²SCAN+rVV10 single point, 49 runs: from 16 s (6 atoms, 336 k-points) to 53 s (12 atoms, 168 k-points) on 16 vCPUs (AMD EPYC), summing to 26 min.", "r²SCAN DFPT permittivity and Born charges with their ground state (6 atoms, 160 k-points, 972-point k-mesh for the density and further k-points of its own for the field's response): 92 s on 16 vCPUs (AMD EPYC).", "phonopy, phonon spectrum and thermal properties from given force constants (6 atoms): 2 s on 4 vCPUs (Intel Xeon).", "phonopy, phonon density of states from given force constants (6 atoms): 2 s on 4 vCPUs (Intel Xeon).", "phonopy, phonon dispersion from given force constants (6 atoms): 1 s on 4 vCPUs (Intel Xeon).", "Together these used 7.4 vCPU-hours."]}}